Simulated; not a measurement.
{"series": "Mg adatoms on faces of Nb", "what_changes": "the face", "about": "These values are gathered from the members' own records, and the series may have further members that aren't given here. A pair of members is compared in the methods that have both. The methods disagree on it if two put it in opposite orders, each by more than any stated margin, and it's otherwise too close to tell if one is within that margin. Signs are counted likewise. A percentage is null where the mean size is within the margin. Agreement between methods doesn't show that they're right.", "quantities": [{"quantity": "barrier for hopping, in the easiest direction, in eV", "methods_and_checks": ["Plane-wave PAW in the DFT code. Sites and paths were searched on a learned potential that was corrected to each member's first method, and were converged in every semilocal one, while any hybrid's values are single points. A barrier for hopping is the highest saddle on the lowest route that was found from the adatom's lowest site to a copy of it, less that site's energy. On flat faces, mostly of metals, r²SCAN+rVV10's barriers have a median error of 26% against 87 measurements, which misses our mark of 20%."], "members": [{"member": "Nb(100)", "r²SCAN+rVV10": 0.471, "PBEsol": 0.471, "RPBE": 0.399}, {"member": "Nb(110)", "r²SCAN+rVV10": 0.07, "PBEsol": 0.094, "RPBE": 0.08}], "agreement": {"margin": 0.02, "all methods": {"on_each_member's_sign": {"agree": 2, "disagree": 0}, "on_each_pair's_order": {"agree": 1, "disagree": 0}}, "PBEsol against r²SCAN+rVV10": {"on_each_member's_sign": {"agree": 2, "disagree": 0}, "on_each_pair's_order": {"agree": 1, "disagree": 0}, "mean_difference": 0.012, "mean_absolute_difference_as_percent_of_the_mean_size": 4.4, "mean_absolute_difference_in_changes_between_members_as_percent_of_their_mean_size": 6.0}, "RPBE against r²SCAN+rVV10": {"on_each_member's_sign": {"agree": 2, "disagree": 0}, "on_each_pair's_order": {"agree": 1, "disagree": 0}, "mean_difference": -0.031, "mean_absolute_difference_as_percent_of_the_mean_size": 15.2, "mean_absolute_difference_in_changes_between_members_as_percent_of_their_mean_size": 20.4}}}, {"quantity": "adsorption energy, in eV", "methods_and_checks": ["Plane-wave PAW in the DFT code. Sites and paths were searched on a learned potential that was corrected to each member's first method, and were converged in every semilocal one, while any hybrid's values are single points. An adsorption energy is from the clean slab and the free atom, and is negative where the atom binds. Against 26 measured adsorption energies of metal atoms, nearly all on metals, r²SCAN+rVV10's median error is 26% (0.53 eV; always guessing the measured median gives 15%), and it binds too strongly in 21. That misses our mark of 10%."], "members": [{"member": "Nb(100)", "r²SCAN+rVV10": -1.889, "PBEsol": -1.852, "RPBE": -1.352}, {"member": "Nb(110)", "r²SCAN+rVV10": -2.034, "PBEsol": -1.913, "RPBE": -1.453}], "agreement": {"margin": 0.02, "all methods": {"on_each_member's_sign": {"agree": 2, "disagree": 0}, "on_each_pair's_order": {"agree": 1, "disagree": 0}}, "PBEsol against r²SCAN+rVV10": {"on_each_member's_sign": {"agree": 2, "disagree": 0}, "on_each_pair's_order": {"agree": 1, "disagree": 0}, "mean_difference": 0.079, "mean_absolute_difference_as_percent_of_the_mean_size": 4.0, "mean_absolute_difference_in_changes_between_members_as_percent_of_their_mean_size": 57.9}, "RPBE against r²SCAN+rVV10": {"on_each_member's_sign": {"agree": 2, "disagree": 0}, "on_each_pair's_order": {"agree": 1, "disagree": 0}, "mean_difference": 0.559, "mean_absolute_difference_as_percent_of_the_mean_size": 28.5, "mean_absolute_difference_in_changes_between_members_as_percent_of_their_mean_size": 30.3}}}]}